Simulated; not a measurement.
{"formula": "Cu3N", "space_group": "Pm-3m", "property": "the gap in a hybrid whose exact exchange follows the crystal's screening at every distance", "method": {"name": "a range-separated dielectric-dependent hybrid, starting from the crystal as relaxed in r²SCAN", "program": "dft", "run_in": "DD-RSH-CAM with spin–orbit coupling", "in_general": "DD-RSH-CAM (Chen et al., 2018, Phys. Rev. Materials 2, 073803) has full exact exchange at short range, and at long range a share 1/ε∞, by r²SCAN. Elements beyond Ni bring spin–orbit coupling, except beside some lanthanides. Zero-point motion is omitted. On 37 semiconductors without O or Cu, at measured cells, its mean error was 0.16 eV, and plain HSE06's 0.22. Many oxides' gaps are 0.5 to 1 eV too wide. The DFT code gives the permittivity, the screening and the levels. Our own scripts fit the range, and find the band edges, taking levels between the k-mesh's points from a like hybrid of shorter range.", "caveats": ["In our tests DD-RSH-CAM gives Cu₂O its measured gap, but makes those of CuCl, CuBr and CuI 0.5 to 0.8 eV too wide."]}, "notes": ["The DFT code calculated the crystal as relaxed in r²SCAN, with no atom moved, and made its orbitals self-consistent in the dielectric-dependent hybrid DD-RSH-CAM. Here its share of exact exchange falls from 100% at short range to 8.0% at long range, and the rest is PBE's. The share is half way down when two electrons are 0.36 Å apart.", "The share at long range is the inverse of the electronic permittivity, which by perturbation theory in r²SCAN is 12.5.", "In our tests DD-RSH-CAM gives Cu₂O its measured gap, but makes those of CuCl, CuBr and CuI 0.5 to 0.8 eV too wide."], "values": {"band_gap_by_DD-RSH-CAM_in_eV": 1.14, "excess_of_the_least_direct_gap_over_the_band_gap_by_DD-RSH-CAM_in_eV": 0.92, "electronic_permittivity_by_r²SCAN": 12.54, "inverse_range_of_the_screening_in_Å⁻¹": 1.32}, "structure": {"cell": {"a": 3.788}, "sites": [["Cu", "3c", 0, 0.5, 0.5], ["N", "1b", 0.5, 0.5, 0.5]], "relaxed_in": "r²SCAN", "starting_structure": "a measured one from the Crystallography Open Database"}, "notes_on_the_results": {"notes": ["The inverse range, μ = 1.32 Å⁻¹, is fitted to the screening, as calculated at 250 wavevectors in the random-phase approximation on r²SCAN's bands.", "Band gap in DD-RSH-CAM, with spin–orbit coupling: 1.14 eV, indirect, from R to M. The least direct gap is 2.07 eV, at a point near k = (0.5, 0.5, 0.25). Without the coupling the band gap is 1.28 eV. Here k is in the reciprocal axes of the conventional cell."]}, "run_times": {"this_calculation": ["r²SCAN DFPT permittivity and Born charges with their ground state (4 atoms, 500 k-points, 5,324-point k-mesh for the density and further k-points of its own for the field's response): 42 s on 4 vCPUs (AMD EPYC).", "RPA@r²SCAN dielectric matrix at one q-point with its ground state (4 atoms, 2×2×2 k-mesh, 488 empty bands, 150 eV screening cutoff): 3 s on 4 vCPUs (AMD EPYC).", "DD-RSH-CAM single point (4 atoms, 256 k-points): 7 s on 16 vCPUs (Intel Xeon).", "DD-RSH-CAM's screened stand-in single point with band energies (4 atoms, 256 k-points, bands at 1 k-point): 10 s on 16 vCPUs (AMD EPYC).", "r²SCAN+SOC single point with band energies (4 atoms, 256 k-points, with a search for the band edges over many further k-points): 5 s on 4 vCPUs (AMD EPYC).", "DD-RSH-CAM+SOC single point (4 atoms, 256 k-points): 68 s on 16 vCPUs (Intel Xeon).", "Together these used 26 vCPU-minutes."]}}